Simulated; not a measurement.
{"formula": "V2CrCo3", "space_group": "Cmmm", "property": "orbital make-up of the electronic states", "method": {"name": "r²SCAN, with Löwdin's projections of the states", "program": "our DFT code", "known_error": "In our tests on 61 crystals, our DFT code and VASP agreed within 0.05 eV on a centre and 1 point on a share nine times in ten, but another choice of orbitals often changes a share by 10 to 60% of itself, and typically moves a centre by 0.1 eV, or by 0.3 for an early metal's d and 0.7 for a metal's p."}, "notes": ["Our DFT code projects the states on free atoms' orbitals, made orthogonal by Löwdin's method, and our own script averages over energy, so counts and shares are approximate.", "A shell's centre is the mean energy of the middle 80% of its filled states, over all its element's atoms, and its marks are the means around their 10% and 90% points. Its count includes its share of the bonds, so a formally empty shell has one too.", "Energies are from the Fermi level, and states are counted down to −12 eV, or −17 for V 3d and Cr 3d. A shell may have gaps between its marks, so its centre is a mean and needn't be a level. Weight in a distant band can pull a mark far out, and the centre too.", "Densities of states are of both spins, and are converged to about 5%, except beside narrow peaks and in dips. Those at the Fermi level are averaged over about 0.1 eV, so beside a steep edge they take in its tail.", "The rest of the states lies in shells that aren't named, such as most elements' outer s, or in no orbital, as between the atoms. Most metals' empty p shells aren't projected on, so their neighbours' counts and shares take in part of that weight.", "The remaining notes are on the crystal's structure and ground state.", "r²SCAN puts the magnetic metals Cr, Fe and Co too low in energy beside many of their compounds, so one that has been made can seem unstable, most of all where that element is among its competing phases.", "r²SCAN can give a metal moments that are too large, or that the real one lacks, and can choose the wrong order."], "caution": "The crystal's structure or ground state is in some doubt; see the notes after the results.", "structure": {"cell": {"a": 4.077, "b": 12.085, "c": 2.909}, "sites": [["V", "4i", 0, 0.3367, 0], ["Cr", "2a", 0, 0, 0], ["Co", "2c", 0.5, 0, 0.5], ["Co", "4j", 0, 0.1731, 0.5]], "relaxed_in": "r²SCAN", "starting_structure": "a calculated one from the Alexandria database"}, "values": {"filled_shells": {"V 3d": {"electrons_per_atom": 4.0, "centre_eV": -2.35, "lower_mark_eV": -4.5, "upper_mark_eV": -0.4}, "Cr 3d": {"electrons_per_atom": 5.2, "centre_eV": -2.03, "lower_mark_eV": -4.4, "upper_mark_eV": -0.6}, "Co 3d": {"electrons_per_atom": 7.7, "centre_eV": -2.79, "lower_mark_eV": -4.5, "upper_mark_eV": -1.3}}, "states_at_the_fermi_level_per_eV_per_atom": 0.94, "mean_states_per_eV_per_atom_in_ranges_from_the_fermi_level": {"−1.5 to 0 eV": 0.93, "−0.3 to 0 eV": 0.67, "0 to 0.3 eV": 0.82, "0 to 1.5 eV": 1.34}, "shares_at_the_fermi_level_percent": {"V 3d": 55, "Co 3d": 18, "Cr 3d": 14, "the rest": 13}, "states_at_the_fermi_level_per_eV_per_atom_of_its_element": {"V 3d": 1.56, "Cr 3d": 0.77, "Co 3d": 0.34}}, "ground_state": {"method": "r²SCAN", "program": "our DFT code", "energy_above_hull_meV_per_atom": 48, "magnetic_order": "antiferromagnetic"}, "notes_on_the_results": {"notes": ["Within 1.5 eV of the Fermi level the density of states, per eV and atom and averaged over about 0.1 eV, is highest (2.41) at +1.30 eV. Within 1.5 eV of the Fermi level it is lowest (0.54) at +0.30 eV.", "The remaining notes are on the crystal's structure and ground state.", "The crystal's relaxation moved far from the starting structure."]}, "run_times": {"this_property": ["Our DFT code, r²SCAN single point with density of states (12 atoms, 324 k-points, 2,208-point k-mesh for the density of states, spin-polarised): 50 s on 16 vCPUs (AMD EPYC)."]}}